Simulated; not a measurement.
{"formula": "CaMn6GaGe5", "space_group": "P-6m2", "property": "relaxed structure and formation energy", "method": {"name": "r²SCAN", "program": "dft", "known_error": "On magnetic metals in our tests, it missed measured formation enthalpies by 0.08 eV per atom and volumes by 2% on average. Its competing phases and elements may have used any of our builds. Put on one zero, their energies agreed within 0.13 meV per atom in nine of ten, but about one magnetic run in fifty ended in another state."}, "notes": ["A learned potential took the relaxation's first steps, and DFT finished it. No distortion of lower symmetry was looked for, except any that an order of spins or orbitals brings, so the crystal may be unstable against one.", "The hull is built from a list of measured and predicted phases of these elements, in the same method. Most of those were relaxed by a learned potential and then loosely by DFT, which in a few left the potential's cell as it was.", "In our tests the cohesive energies of 22 transition metals missed by 0.4 eV per atom on average, and a compound carries its elements' errors in proportion.", "The states at the Fermi level are averaged over about 0.1 eV.", "A label such as Ge1 counts that element's sites, in the structure's order.", "Our list of phases has no other structure of this formula, so none was compared.", "r²SCAN can give a metal moments that are too large, or that the real one lacks, and can choose the wrong order.", "r²SCAN's large moments on Mn made several metals' volumes over 5% too large in our tests."], "caution": "Some of these results are doubtful; see the notes after them.", "values": {"formation_energy_eV_per_atom": -0.237, "energy_above_hull_meV_per_atom": 69, "cohesive_energy_eV_per_atom": 3.6, "band_gap_eV": 0.0, "states_at_fermi_level_per_eV_per_atom": 0.42, "unenhanced_sommerfeld_coefficient_mJ_per_K2_per_mol_of_atoms": 0.98, "density_g_per_cm3": 6.52, "volume_Å3_per_atom": 15.73, "magnetic_order": "antiferromagnetic", "kind_of_order_is_decided_in_this_method": true, "net_moment_μB_per_formula_unit": 0.0, "dimensions_of_bonding": 3, "is_polar": false, "nearest_neighbours_Å": {"Ge–Ge": 2.5, "Mn–Ge": 2.56, "Mn–Ga": 2.58, "Ca–Ge": 2.85}, "neighbours": {"Ca": "8 Ge (2 at 2.85 and 6 at 3.10 Å) and 12 Mn at 3.38 Å", "Mn": "5 Ge (2 at 2.56, 1 at 2.58 and 2 at 2.80 Å), 1 Ga at 2.58 Å, 4 Mn (2 at 2.66 and 2 at 2.70 Å) and 2 Ca at 3.38 Å", "Ga": "6 Mn at 2.58 Å and 3 Ge at 3.10 Å", "Ge1 and Ge2": "6 Mn at 2.56 to 2.58 Å, 3 Ca at 3.10 Å and 3 Ge at 3.10 Å", "Ge3": "6 Mn at 2.56 Å and 3 Ga at 3.10 Å", "Ge4": "1 Ge at 2.50 Å, 6 Mn at 2.80 Å and 1 Ca at 2.85 Å"}, "lowest_mixture_of_other_formulas": [{"formula": "CaMn2Ge2", "space_group": "I4/mmm", "share_of_atoms": 0.385, "formation_energy_eV_per_atom": -0.516, "structure_is_from": "the Materials Project"}, {"formula": "Mn5Ge3", "space_group": "P6_3/mcm", "share_of_atoms": 0.369, "formation_energy_eV_per_atom": -0.193, "structure_is_from": "the Materials Project"}, {"formula": "MnGa", "space_group": "P4/mmm", "share_of_atoms": 0.154, "formation_energy_eV_per_atom": -0.236, "structure_is_from": "the Materials Project"}, {"formula": "Ge", "share_of_atoms": 0.092}], "energy_above_that_mixture_meV_per_atom": 69}, "structure": {"cell": {"a": 5.363, "c": 8.212}, "sites": [["Ca", "1a", 0, 0, 0], ["Mn", "6n", 0.5014, 0.4986, 0.2501], ["Ga", "1d", "1/3", "2/3", 0.5], ["Ge", "1c", "1/3", "2/3", 0], ["Ge", "1e", "2/3", "1/3", 0], ["Ge", "1f", "2/3", "1/3", 0.5], ["Ge", "2g", 0, 0, 0.3476]], "relaxed_in": "r²SCAN", "before_relaxation": {"source": "a calculated one, made by putting other elements into a structure from the Materials Project or the Crystallography Open Database and relaxing it with the learned potential PET-OMat", "space_group": "P-6m2", "cell": {"a": 5.153, "c": 8.185}, "sites": [["Ca", "1a", 0, 0, 0], ["Mn", "6n", 0.501, 0.499, 0.2491], ["Ga", "1d", "1/3", "2/3", 0.5], ["Ge", "1c", "1/3", "2/3", 0], ["Ge", "1e", "2/3", "1/3", 0], ["Ge", "1f", "2/3", "1/3", 0.5], ["Ge", "2g", 0, 0, 0.3427]]}}, "notes_on_the_results": {"notes": ["The formation energy is relative to fcc Ca, antiferromagnetic δ-Mn (lower in r²SCAN than its usual form), α-Ga and diamond Ge.", "A non-collinear magnetic order, of which none was calculated, is likely to be lower.", "In its magnetic order, a distortion shifts atoms by up to 0.10 Å, which is averaged out in the structure that is given."]}, "run_times": {"relaxation_and_ground_state": ["The learned potential PET-OMat, first guess at the structure, which DFT may not use (13 atoms): 6 s on 4 vCPUs (AMD EPYC).", "r²SCAN single point, 31 runs: from 18 s (13 atoms, 320 k-points, light settings) to 4.1 min (26 atoms, 256 k-points, spin-polarised, light settings) on 4 vCPUs, summing to 44 min.", "r²SCAN single point, 8 runs (spin-polarised): from 12 s (13 atoms, 8×8×8 k-mesh, light settings) to 41 s (13 atoms, 320 k-points, light settings) on 16 vCPUs (AMD EPYC), summing to 3.5 min.", "r²SCAN relaxation, 2 runs (13 atoms, spin-polarised): 77 s (320 k-points, 5 steps) and 86 s (245 k-points, 7 steps) on 4 vCPUs.", "r²SCAN relaxation, 2 runs (spin-polarised): 61 s (13 atoms, 245 k-points, 9 steps) and 80 s (26 atoms, 108 k-points, 7 steps) on 16 vCPUs (AMD EPYC).", "r²SCAN single point with band energies (26 atoms, 224 k-points, bands at 120 k-points, spin-polarised): 2.9 min on 16 vCPUs (AMD EPYC).", "Together these used 5.5 vCPU-hours."]}}